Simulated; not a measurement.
{"material": "amorphous H₅₀B₂₀N₁₈C₁₂ at 1.810 g/cm³", "nominal_atomic_percent": {"B": 20.0, "C": 12.0, "H": 50.0, "N": 18.0}, "how_its_cells_were_made": "Learned potentials (NEPs) cooled 6 melts of about 156 atoms (starting temperature 3400 to 3800 K) at 8.1 to 130 K/ps, at the stated density. Of several coolings of each, the amorphous one of lowest energy was annealed by the learned potential PET-MAD. The amorphous ones were 5 from NEP89. VASP, in r²SCAN+rVV10 without spin, then relaxed each glass's atoms at 0 K. Springs hindered gas molecules from forming while it was hot. The density is an input. So fast a quench leaves far more dangling bonds than a real film has, and the composition may really crystallise or unmix.", "remarks": ["Some of these results are doubtful; see the notes after them."], "cell": "Number 5 of 5. One cell's values scatter about the glass's.", "atoms_in_the_cell": {"B": 31, "C": 19, "H": 79, "N": 28}, "structure": {"method": "A learned potential's quench, last relaxed in r²SCAN+rVV10 by our DFT code.", "cubic_cell_side_angstrom": 9.829, "positions_angstrom": {"B": [[2.06, 3.25, 7.9], [0.36, 5.17, 7.26], [3.88, 4.72, 2.72], [0.84, 1.13, 8.9], [3.01, 5.92, 0.8], [7.76, 8.03, 6.57], [4.52, 9.41, 3.11], [3.42, 3.33, 0.47], [7.43, 8.03, 1.56], [3.48, 7.13, 2.39], [6.71, 6.14, 7.96], [5.51, 1.18, 4.95], [3.61, 2.13, 3.68], [9.68, 6.86, 9.12], [4.67, 3.17, 8.68], [5.89, 4.14, 6.5], [8.66, 9.78, 2.71], [2.62, 5.03, 8.28], [0.85, 4.53, 4.8], [7.83, 7.9, 4.08], [6.65, 2.5, 7.12], [5.86, 3.18, 3.04], [5.68, 1.55, 2.44], [9.09, 9.74, 5.22], [7.83, 1.91, 3.82], [6.82, 6.07, 5.42], [1.61, 5.31, 2.96], [5.5, 6.79, 0.46], [9.32, 9.28, 0.39], [5.91, 2.62, 1.1], [6.82, 5.11, 4.06]], "C": [[0.66, 7.06, 4.47], [8.7, 1.52, 2.6], [7.32, 7.19, 2.83], [7.76, 2.09, 8.17], [4.05, 1.72, 5.12], [1.94, 9.27, 2.66], [9.6, 4.62, 5.95], [3.18, 8.5, 3.11], [7.14, 0.91, 8.9], [1.71, 0.18, 8.07], [9.31, 4.5, 0.46], [3.35, 8.18, 0.07], [9.13, 5.98, 0.45], [9.81, 1.31, 5.21], [4.22, 9.38, 9.61], [3.18, 7.23, 6.64], [2.22, 2.47, 0.98], [3.14, 0.64, 5.63], [3.3, 5.76, 7.02]], "H": [[4.82, 9.22, 8.71], [2.86, 5.15, 6.22], [4.49, 3.85, 4.39], [3.64, 0.45, 9.45], [2.3, 1.48, 0.53], [7.28, 9.81, 8.36], [9.4, 6.41, 1.42], [6.3, 1.01, 1.53], [5.9, 5.86, 1.11], [2.99, 8.19, 4.14], [7.92, 2.92, 8.84], [2.1, 0.04, 1.78], [1.08, 8.63, 2.44], [1.21, 7.98, 4.63], [1.6, 0.14, 3.43], [6.07, 1.05, 9.01], [0.4, 1.63, 6.16], [7.69, 7.9, 8.59], [2.45, 4.41, 2.99], [6.48, 8.59, 9.65], [5.55, 0.74, 6.95], [4.84, 8.98, 5.23], [1.95, 9.08, 8.54], [4.48, 6.22, 4.11], [8.69, 5.12, 5.64], [7.03, 0.53, 6.34], [2.21, 1.07, 5.94], [9.74, 1.86, 2.68], [8.12, 2.25, 5.87], [9.11, 4.08, 9.31], [3.59, 7.39, 5.64], [0.35, 3.51, 2.83], [4.91, 5.42, 8.79], [8.64, 4.02, 1.18], [0.27, 8.68, 8.47], [2.15, 2.32, 2.05], [0.51, 4.26, 0.7], [9.77, 6.92, 5.27], [6.21, 9.04, 4.39], [4.35, 5.52, 6.94], [4.81, 6.95, 8.28], [9.71, 7.19, 7.12], [2.16, 2.51, 6.98], [2.16, 7.61, 6.66], [6.99, 2.94, 0.74], [9.34, 3.59, 6.19], [5.33, 8.97, 2.35], [7.08, 3.33, 6.25], [2.9, 9.73, 4.88], [3.56, 0.09, 6.48], [3.02, 7.73, 8.97], [2.46, 6.12, 4.77], [3.98, 2.56, 5.81], [0.11, 7.17, 3.54], [1.72, 3.72, 4.98], [0.71, 1.55, 4.45], [2.42, 2.25, 3.57], [7.52, 0.76, 0.07], [2.43, 8.49, 0.56], [8.26, 1.88, 1.68], [3.77, 7.9, 7.27], [8.97, 9.62, 7.3], [7.42, 5.37, 8.58], [5.4, 3.93, 5.44], [8.73, 1.82, 7.75], [9.24, 4.79, 3.11], [1.28, 2.88, 0.65], [0.86, 2.31, 8.63], [9.42, 1.52, 0.62], [4.72, 4.86, 0.94], [3.79, 1.08, 1.78], [7.92, 6.31, 2.63], [2.53, 5.86, 9.44], [8.06, 6.18, 0.38], [1.27, 9.77, 7.1], [1.29, 6.95, 1.58], [2.62, 0.7, 7.85], [4.91, 9.57, 0.6], [6.3, 6.83, 2.94]], "N": [[4.81, 2.71, 0.21], [0.35, 4.42, 3.26], [8.51, 9.0, 1.52], [4.27, 1.08, 2.67], [3.26, 3.69, 8.73], [5.32, 9.5, 4.49], [9.68, 8.28, 9.28], [0.16, 6.48, 7.78], [6.38, 5.52, 6.62], [6.48, 7.91, 0.55], [4.39, 3.52, 3.43], [8.67, 9.16, 6.46], [6.35, 1.85, 3.78], [3.74, 4.66, 1.2], [1.55, 5.91, 4.38], [1.98, 6.27, 1.87], [7.43, 7.38, 5.34], [1.31, 4.44, 8.02], [3.97, 7.11, 0.88], [8.55, 2.01, 5.01], [5.39, 6.31, 8.82], [6.82, 4.25, 3.11], [5.49, 3.27, 7.6], [4.17, 6.05, 3.16], [6.23, 1.17, 6.33], [9.83, 0.76, 0.1], [7.26, 7.53, 7.76], [8.56, 9.15, 4.01]]}}, "density": {"method": "It's an input.", "g_per_cm3": 1.81}, "pressure": {"method": "The static pressure at that density, in r²SCAN+rVV10 by our DFT code.", "known_error": "It was within 1.5 GPa of VASP's in 19 films. It depends on the quench, and isn't a prediction of a deposited film's stress.", "caution": "Some of these results are doubtful; see the notes after them.", "gpa": 11.3, "notes_on_the_results": {"caution": ["At this density the quenched network is strongly compressed, so the values below aren't those of a film that is free of stress."]}}, "thermal_conductivity": {"method": "Calculated by the harmonic theory of Allen and Feldman, in r²SCAN+rVV10 without spin, by our plane-wave PAW DFT code. That relaxed the cell's atoms again at its volume, to 0.003 eV/Å, and found its force constants by perturbation theory, at 500 eV and the k-point (¼, ¼, ¼). They were interpolated to 4×4×4 wavevectors, with the long-ranged forces of the Born charges. A mode's diffusivity sums its couplings to the others by the heat flux, and we gave that sum's delta function a Gaussian's standard deviation of 2.2 meV, which is four spacings of the lower half of the modes. The modes have Bose–Einstein statistics, and the structure is frozen at every temperature. Anharmonicity, the long free paths of sound waves, any electrons' heat and a film's interfaces are left out.", "known_error": "It failed its check, and can read far too low. For 17 films of silicon nitride, silicon and carbon at room temperature, it gave a median 0.7 of the measured value, and 0.4 to 1.0 for eight in ten. It told them apart no better than one constant does. Hydrogenated silicon came out at a third of the measured value, and a bulk diamond-like carbon at under a tenth. Three carbon films read 0.8 to 1.5 at room temperature, and 0.4 to 0.9 at 100 K.", "at_300_k_w_per_m_k": 0.923, "along_x_y_and_z_at_300_k_w_per_m_k": [0.696, 0.978, 1.09], "by_temperature_w_per_m_k": {"100 K": 0.399, "150 K": 0.584, "200 K": 0.724, "250 K": 0.834, "300 K": 0.923, "400 K": 1.06, "500 K": 1.15, "600 K": 1.21}}, "dielectric_response": {"method": "Perturbation theory in r²SCAN+rVV10 by our DFT code, on a shifted 2×2×2 mesh, with the ions' part from the harmonic modes at Γ. One soft mode can dominate that part in a cell.", "known_error": "These weren't checked against measurements, and defect levels in a quenched cell's gap can inflate them. In 16 cells the electronic constant was a median 7% above that of a method in VASP, and the static one 11%.", "electronic_dielectric_constant": 3.62, "static_dielectric_constant": 5.35, "mean_born_charges_e": {"B": 1.62, "C": -0.35, "H": 0.04, "N": -1.67}}, "notes_on_the_results": {"remarks": ["1 of the 6 melts ended with crystallites or stacked layers, and is left out.", "The cells together hold free molecules, which a real film might lose: 6 C2H6, 3 CH4."]}, "run_times": ["r²SCAN+rVV10 relaxation, perturbation theory with a field and Allen–Feldman sums in our DFT code (157 atoms): 760 s on 16 vCPUs (AMD EPYC)."]}